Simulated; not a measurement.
{"molecule": "NiCl", "what": "How nickel monochloride ionises, takes up an electron and breaks into ions, in the gas", "formula": "ClNi", "about": "Each species is calculated as one molecule in vacuum, in its lowest form found. Molecules are chosen to fill series, and some have never been made.", "series": ["The ions of MCl, in the gas", "The ions of NiX, in the gas", "Ions by the loss of Cl from MCl, in the gas", "Ions by the loss of X from NiX, in the gas"], "method": {"program": "PySCF 2.15.1, with density fitting. Our own code converges most of its orbitals, by direct minimisation, moves the atoms, and does some of its sums in a faster order.", "structures": "Relaxed in ωB97X-D3(BJ) and def2-TZVP (def2-SVP on C and H past 12 atoms), with core potentials beyond Kr, and with diffuse s and p functions for an anion. Differences of its forces gave the harmonic vibrations. Hirshfeld's charges and spins rest on spherical, spin-restricted Hartree–Fock atoms in their ground configurations, with fractional fillings.", "search": "A neutral's shapes, conformers and spins were searched with the learned potential OrbMol-v2, and then with DFT. Each ion was relaxed in its likely spins, first in def2-SVP, from the neutral's structure, from forms that the potential proposed and, with up to 8 atoms, from stretched and bent ones. It's the lowest form that any start reached, even if its bonds changed. Other isomers weren't searched for, and may lie lower.", "energies": "Differences of single points on those structures, with all electrons and scalar relativity (X2C), in x2c-TZVPPall with diffuse s, p and d functions (on H, x2c-TZVPall with a diffuse s). Each electronic state is the lowest found in ωB97X-D3(BJ), and the other methods start from it. Open shells are unrestricted, and so is a singlet where that was found to lower it. The main method is ωB97M-V, whose VV10 term is added after convergence, and B2GP-PLYP is a double hybrid. Each species has the spin that is lowest in ωB97M-V, unless all three other functionals put another lower. PBE0, and r²SCAN more so, tend to spread a hole or an extra electron too widely, which makes such ions too stable. An anion counts only if it holds its electron, in ωB97M-V and at its own structure, since the energy of one that doesn't depends on the basis.", "CCSD(T)": "On BHandHLYP's determinant of the same state, in x2c-QZVPPall with diffuse s to f functions (on H, x2c-TZVPPall with diffuse s and p). The empty orbitals are cut to the natural ones with fillings over about 10⁻⁴, and MP2 adds the rest. The valence is correlated, with the outer core of groups 1 to 12 and the filled d shell of groups 13 and 14. It isn't extrapolated to a complete basis.", "shared_terms": "Every method's value includes the same spin–orbit shift, from two-component X2C with Boettger's screening, in a split-valence basis, with 30% exact and 70% non-collinear Slater exchange, whose spin part is scaled where a transition metal's spin would otherwise change. In tests that scaling itself lowered a state by up to 0.14 eV (2% of an ionisation energy), and which states had it isn't recorded. The shift can also miss much of a degenerate level's lowering, which matters most in small radicals of heavy metals. Adiabatic values and thresholds are for 0 K, with the same unscaled zero-point energies. Vertical ones have none. An affinity is positive where the anion lies below the neutral.", "neutrals_whose_search_was_refined_in_PBE0-D3(BJ)_in_dft": ["NiCl"]}, "checks_against_measurements": ["On 24 measured vertical ionisation energies of transition metals' compounds (d⁰ and d¹⁰ halides and oxides, metallocenes and two carbonyls), ωB97M-V is off by a mean of 0.22 eV (2.3%), which passes the limit of 5% that was set beforehand, as do its trends. It had no case like this one, so this counts as unchecked.", "On 23 measured adiabatic ionisation energies of transition metals' compounds (small oxides, carbonyls, Cp compounds and three monofluorides), ωB97M-V is off by a mean of 0.22 eV (2.9%), which passes the limit of 5% that was set beforehand, as do its trends. It had no case like this one, so this counts as unchecked.", "On 36 measured adiabatic electron affinities of transition metals' compounds (mostly oxides and carbonyls, with only two halides), ωB97M-V is off by a mean of 0.20 eV (9.8%), which passes the limit of 12% that was set beforehand, as do its trends. It had no case like this one, so this counts as unchecked.", "On 14 measured vertical detachment energies (two thirds of them of metal halides' closed-shell anions), ωB97M-V is off by a mean of 0.13 eV (2.7%), but that is too few to judge. It gave no value for 1 more. Its mean signed error is -2.0%, and its largest is 0.22 eV. Its differences between related molecules are 17% off, and 5 of the 5 that are clearly not zero have the right sign. The other methods' mean errors are PBE0-D3(BJ) 11.1% on 14, r²SCAN-D4 15.0% on 14, B2GP-PLYP-D3(BJ) 5.4% on 14, CCSD(T) 1.2% on 14.", "On 16 measured thresholds of dissociative ionisation (of halomethanes, three hydrides and three carbonyls), ωB97M-V is off by a mean of 0.25 eV (2.1%), which passes the limit of 3% that was set beforehand, as do its trends. It had no case like this one, so this counts as unchecked.", "Vertical affinities and the other thresholds have no check of their own."], "check_of_the_search": "120 of these molecules, of up to 25 atoms, were drawn at random and calculated again from other starts, with twice the search. Of 63 main-group ones, 59 kept their ionisation energies and adiabatic affinity within 0.05 eV (about 0.5% of an ionisation energy), and in 1 a value changed by over 0.2 eV or only one search found the ion. Of 57 with a transition metal, 54 kept their ionisation energies and adiabatic affinity within 0.05 eV (about 0.5% of an ionisation energy), and in none a value changed by over 0.2 eV or only one search found the ion.", "check_in_a_second_code": "Psi4 1.11 repeated ωB97M-V's single points for 56 small molecules drawn at random, from its own first guess and with no search for the electronic state. Of 99 adiabatic ionisation energies and affinities, 88 agree within 0.02 eV (about 0.2% of an ionisation energy, or 1% of an affinity), and 9 differ by over 0.1 eV. In 8 of those Psi4's total energies are the higher, as they would be if it stopped in a higher state. The median difference is 0.3 meV. ", "doubts": ["Some of these results are doubtful; see the notes after them."], "ionisation": {"vertical_ionisation_energy": {"eV": {"ωB97M-V": 9.26, "PBE0-D3(BJ)": 9.09, "r²SCAN-D4": 8.88, "B2GP-PLYP-D3(BJ)": 8.75, "CCSD(T)": 9.24}, "agreement": "They agree on its sign, and span 0.51 eV (6% of ωB97M-V's).", "of_which_eV": {"spin–orbit": 0.03}}, "adiabatic_ionisation_energy": {"eV": {"ωB97M-V": 9.22, "PBE0-D3(BJ)": 9.05, "r²SCAN-D4": 8.82, "B2GP-PLYP-D3(BJ)": 8.7, "CCSD(T)": 9.17}, "agreement": "They agree on its sign, and span 0.52 eV (6% of ωB97M-V's).", "of_which_eV": {"zero-point": 0.01, "spin–orbit": 0.03}}, "the_ion's_relaxation_from_the_neutral's_structure_in_ωB97M-V_eV": -0.06, "the_orbital_that_is_emptied_in_ωB97M-V": {"percent_on": {"Ni 3d": 68, "Cl 3p": 31}, "rms_radius_Å": 1.3, "without_that_electron_it_is_a": "triplet"}}, "attachment": {"vertical_electron_affinity": {"eV": {"ωB97M-V": 1.29, "PBE0-D3(BJ)": 1.41, "r²SCAN-D4": 1.62, "B2GP-PLYP-D3(BJ)": 1.61, "CCSD(T)": 1.41}, "agreement": "They agree on its sign, and span 0.33 eV (26% of ωB97M-V's).", "of_which_eV": {"spin–orbit": -0.02}}, "adiabatic_electron_affinity": {"eV": {"ωB97M-V": 1.34, "PBE0-D3(BJ)": 1.44, "r²SCAN-D4": 1.64, "B2GP-PLYP-D3(BJ)": 1.67, "CCSD(T)": 1.4}, "agreement": "They agree on its sign, and span 0.33 eV (25% of ωB97M-V's).", "of_which_eV": {"zero-point": 0.01, "spin–orbit": -0.03}}, "anion's_vertical_detachment_energy": {"eV": {"ωB97M-V": 1.54, "PBE0-D3(BJ)": 1.6, "r²SCAN-D4": 1.82, "B2GP-PLYP-D3(BJ)": 0.9, "CCSD(T)": 1.52}, "agreement": "They agree on its sign, and span 0.92 eV (60% of ωB97M-V's).", "of_which_eV": {"spin–orbit": -0.02}}, "the_ion's_relaxation_from_the_neutral's_structure_in_ωB97M-V_eV": -0.05, "the_extra_electron's_orbital_in_the_relaxed_anion_in_ωB97M-V": {"percent_on": {"Ni 4s": 70, "Cl 3p": 10, "beyond the free atoms' filled and partly filled shells": 16}, "rms_radius_Å": 2.1, "without_that_electron_it_is_a": "doublet"}}, "breaking": {"a_threshold_is": "The least energy that an electron has to bring, for two parts at rest in their lowest forms. An ion can appear later than that, since no barrier or rate of breaking is calculated, and attachment happens only at the molecule's resonances, which aren't calculated either. A negative threshold means that the step gives out energy. To break a bond into neutrals or an ion pair, an electron usually has to excite the molecule first, which can take several eV more than the energy given. Only the breaks that are listed were calculated, and another, such as one within a ligand or the loss of H2 or HX, may need less.", "breaks": [{"parts": [{"species": "Ni", "name": "nickel atom", "spins": {"Ni": "triplet", "Ni⁺": "doublet", "Ni⁻": "doublet"}, "in_ωB97M-V_eV": {"adiabatic ionisation energy": 7.5, "adiabatic electron affinity": 1.06}}, {"species": "Cl", "name": "chlorine atom", "spins": {"Cl": "doublet", "Cl⁺": "triplet", "Cl⁻": "singlet"}, "in_ωB97M-V_eV": {"adiabatic ionisation energy": 12.99, "adiabatic electron affinity": 3.59}}], "thresholds": [{"bond dissociation energy at 0 K": "NiCl → Ni + Cl", "eV": {"ωB97M-V": 4.0, "PBE0-D3(BJ)": 3.75, "r²SCAN-D4": 3.8, "B2GP-PLYP-D3(BJ)": 2.82, "CCSD(T)": 3.79}, "agreement": "They agree on its sign, and span 1.18 eV (30% of ωB97M-V's).", "of_which_eV": {"zero-point": -0.02, "spin–orbit": -0.01}}, {"dissociative ionisation": "e⁻ + NiCl → Ni⁺ + Cl + 2 e⁻", "eV": {"ωB97M-V": 11.5, "PBE0-D3(BJ)": 11.58, "r²SCAN-D4": 12.08, "B2GP-PLYP-D3(BJ)": 10.47, "CCSD(T)": 11.38}, "agreement": "They agree on its sign, and span 1.61 eV (14% of ωB97M-V's).", "of_which_eV": {"zero-point": -0.02, "spin–orbit": -0.04}, "dissociation_energy_of_NiCl⁺_into_these_in_ωB97M-V_eV": 2.29}, {"dissociative ionisation": "e⁻ + NiCl → Ni + Cl⁺ + 2 e⁻", "eV": {"ωB97M-V": 16.99, "PBE0-D3(BJ)": 16.72, "r²SCAN-D4": 16.82, "B2GP-PLYP-D3(BJ)": 15.71, "CCSD(T)": 16.69}, "agreement": "They agree on its sign, and span 1.28 eV (8% of ωB97M-V's).", "of_which_eV": {"zero-point": -0.02, "spin–orbit": 0.01}, "dissociation_energy_of_NiCl⁺_into_these_in_ωB97M-V_eV": 7.77}, {"dissociative attachment": "e⁻ + NiCl → Ni⁻ + Cl", "eV": {"ωB97M-V": 2.94, "PBE0-D3(BJ)": 2.74, "r²SCAN-D4": 2.82, "B2GP-PLYP-D3(BJ)": 1.83, "CCSD(T)": 2.61}, "agreement": "They agree on its sign, and span 1.11 eV (38% of ωB97M-V's).", "of_which_eV": {"zero-point": -0.02, "spin–orbit": -0.03}, "dissociation_energy_of_NiCl⁻_into_these_in_ωB97M-V_eV": 4.28}, {"dissociative attachment": "e⁻ + NiCl → Ni + Cl⁻", "eV": {"ωB97M-V": 0.41, "PBE0-D3(BJ)": 0.23, "r²SCAN-D4": 0.23, "B2GP-PLYP-D3(BJ)": -0.68, "CCSD(T)": 0.27}, "agreement": "They disagree on its sign, and span 1.09 eV (266% of ωB97M-V's).", "of_which_eV": {"zero-point": -0.02, "spin–orbit": 0.03}, "dissociation_energy_of_NiCl⁻_into_these_in_ωB97M-V_eV": 1.76}, {"ion pair": "e⁻ + NiCl → Ni⁺ + Cl⁻ + e⁻", "eV": {"ωB97M-V": 7.92, "PBE0-D3(BJ)": 8.06, "r²SCAN-D4": 8.51, "B2GP-PLYP-D3(BJ)": 6.96, "CCSD(T)": 7.86}, "agreement": "They agree on its sign, and span 1.55 eV (20% of ωB97M-V's).", "of_which_eV": {"zero-point": -0.02, "spin–orbit": 0.0}}]}], "notes": ["In ωB97M-V the lowest dissociative ionisation here is e⁻ + NiCl → Ni⁺ + Cl + 2 e⁻, at 11.50 eV. It's the lowest in the other methods too.", "In ωB97M-V the lowest dissociative attachment here is e⁻ + NiCl → Ni + Cl⁻, at 0.41 eV. It's the lowest in the other methods too."]}, "structures": [{"species": "NiCl", "spin": "doublet", "⟨S²⟩_in_ωB97M-V": 0.78, "in_ωB97X-D3(BJ)": {"parts": [{"part": "Ni", "count": 1, "Hirshfeld_charge_e": 0.33, "Hirshfeld_spin": 0.96}, {"part": "Cl", "count": 1, "distances_Å": {"Ni–Cl": 2.098}, "Hirshfeld_charge_e": -0.33, "Hirshfeld_spin": 0.04}], "zero_point_energy_eV": 0.023, "harmonic_wavenumbers_cm⁻¹": "366", "atoms_Å": "Ni 0.000 0.000 0.000; Cl -1.125 -1.745 -0.299"}}, {"species": "NiCl⁺", "spin": "triplet", "⟨S²⟩_in_ωB97M-V": 2.01, "spins_relaxed": ["singlet", "triplet", "quintet"], "electronic_energies_of_other_low_spins_over_this_one_eV": {"singlet": {"ωB97M-V": 0.55, "PBE0-D3(BJ)": 0.51, "r²SCAN-D4": 0.62, "B2GP-PLYP-D3(BJ)": 0.69, "note": "This is a mixture of spins (⟨S²⟩ is 1.01 in ωB97M-V), so the pure singlet's gap may differ much. It's probably about twice as large."}}, "starts_relaxed": {"by DFT": 9}, "in_ωB97X-D3(BJ)": {"parts": [{"part": "Ni", "count": 1, "Hirshfeld_charge_e": 0.92, "Hirshfeld_spin": 1.57}, {"part": "Cl", "count": 1, "distances_Å": {"Ni–Cl": 2.027}, "Hirshfeld_charge_e": 0.08, "Hirshfeld_spin": 0.43}], "zero_point_energy_eV": 0.03, "harmonic_wavenumbers_cm⁻¹": "478", "atoms_Å": "Ni 0.000 0.000 0.000; Cl -1.086 -1.691 -0.266"}}, {"species": "NiCl⁻", "spin": "triplet", "⟨S²⟩_in_ωB97M-V": 2.02, "spins_relaxed": ["singlet", "triplet"], "electronic_energies_of_other_low_spins_over_this_one_eV": {"singlet": {"ωB97M-V": 0.18, "PBE0-D3(BJ)": 0.15, "r²SCAN-D4": 0.28, "B2GP-PLYP-D3(BJ)": -0.49, "note": "This is a mixture of spins (⟨S²⟩ is 0.94 in ωB97M-V), so the pure singlet's gap may differ much. It's probably about twice as large."}}, "starts_relaxed": {"by DFT": 8}, "in_ωB97X-D3(BJ)": {"parts": [{"part": "Ni", "count": 1, "Hirshfeld_charge_e": -0.48, "Hirshfeld_spin": 1.93}, {"part": "Cl", "count": 1, "distances_Å": {"Ni–Cl": 2.234}, "Hirshfeld_charge_e": -0.52, "Hirshfeld_spin": 0.07}], "zero_point_energy_eV": 0.016, "harmonic_wavenumbers_cm⁻¹": "265", "atoms_Å": "Ni 0.000 0.000 0.000; Cl -1.215 -1.841 -0.354"}}], "notes_on_the_results": {"doubts": ["The double hybrid lies 1.03 eV outside the other functionals' range for e⁻ + NiCl → Ni⁺ + Cl + 2 e⁻ (and over 0.6 eV for the anion's vertical detachment energy and 5 more thresholds). Either side may be wrong, as where one determinant describes a species badly.", "In the reference determinant of B2GP-PLYP-D3(BJ), NiCl is a mixture of spins (⟨S²⟩ is 1.59, against 0.75 for a pure doublet), which makes B2GP-PLYP-D3(BJ) less sure.", "In ωB97M-V and B2GP-PLYP-D3(BJ), NiCl slid away from the electronic state that it started in.", "The methods disagree on the spin of NiCl⁻: the singlet is lower in B2GP-PLYP-D3(BJ), by up to 0.49 eV. The relaxed NiCl⁻ is taken as the triplet in every method.", "In r²SCAN-D4, Ni slid away from the electronic state that it started in.", "In r²SCAN-D4, NiCl⁺ at the neutral's structure slid away from the electronic state that it started in.", "The lowest state of NiCl⁺ at the neutral's structure differs from the neutral's by more than one electron's orbital, so a spectrum's first strong band may be another's.", "The lowest state of NiCl⁻ at the neutral's structure differs from the neutral's by more than one electron's orbital, so a spectrum's first strong band may be another's.", "In r²SCAN-D4, NiCl at the anion's structure slid away from the electronic state that it started in.", "The lowest state of NiCl at the anion's structure differs from the anion's by more than one electron's orbital, so a spectrum's first strong band may be another's.", "In B2GP-PLYP-D3(BJ) the adiabatic affinity is above the vertical detachment energy, by up to 0.77 eV in electronic energy, which a method's own lowest structures and states couldn't give. These are single points on ωB97X-D3(BJ)'s, so at least one of the two values is poor there."]}, "run_times": ["ωB97X-D3(BJ) relaxations of a neutral species, with its vibrations, and its single points in four functionals and with spin–orbit coupling, and its ions at that structure, its Hartree–Fock orbitals and its dipole in small fields, in PySCF, 3 runs (1 to 2 atoms): 20 to 381 s each on 4 vCPUs (AMD EPYC).", "CCSD(T) in a quadruple-zeta basis, in PySCF, 3 runs (2 atoms): 109 to 280 s each on 8 vCPUs (AMD EPYC).", "ωB97X-D3(BJ) relaxations of a cation, with its vibrations, and its single points in four functionals and with spin–orbit coupling, in PySCF, 3 runs (1 to 2 atoms): 14 to 263 s each on 4 vCPUs (AMD EPYC).", "ωB97X-D3(BJ) relaxations of an anion, with its vibrations, and its single points in four functionals and with spin–orbit coupling, in PySCF, 3 runs (1 to 2 atoms): 13 to 252 s each on 4 vCPUs (AMD EPYC).", "CCSD(T) in a quadruple-zeta basis, in PySCF, 6 runs (1 atoms): 6 to 70 s each on 4 vCPUs (AMD EPYC)."]}